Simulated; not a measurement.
{"formula": "LaY2Pd9", "space_group": "P4/mmm", "property": "plasma frequency and Fermi velocity", "method": {"name": "r²SCAN", "program": "The DFT code and BoltzTraP2 26.3.1", "known_error": "In our tests on 28 metals, its plasma frequencies missed the measured ones by 13% in the median and were mostly too high, most of all in the magnets Fe and FeSn, at 1.7 and 2.6 times the measured."}, "notes": ["BoltzTraP2 interpolated the bands from 1598 irreducible k-points. The sums over the Fermi surface are at 300 K, without spin–orbit coupling. The plasma frequency is Drude's, unscreened. All electrons are taken to have one mean free path λ, which isn't calculated. Correlations that make electrons heavier are left out."], "values": {"plasma_frequency_eV": 4.09, "rms_fermi_velocity_1e5_m_per_s": 6.66, "resistivity_times_mean_free_path_1e-16_ohm_m2": 20.3, "lowest_plasma_frequency_eV": 3.55, "highest_plasma_frequency_eV": 4.33, "resistivity_times_mean_free_path_along_best_axis_1e-16_ohm_m2": 18.0, "resistivity_times_mean_free_path_along_worst_axis_1e-16_ohm_m2": 27.5}, "structure": {"cell": {"a": 4.134, "c": 12.371}, "sites": [["La", "1a", 0, 0, 0], ["Y", "2g", 0, 0, 0.3376], ["Pd", "1c", 0.5, 0.5, 0], ["Pd", "2e", 0, 0.5, 0.5], ["Pd", "2h", 0.5, 0.5, 0.3354], ["Pd", "4i", 0, 0.5, 0.1727]], "relaxed_in": "r²SCAN", "starting_structure": "a calculated one from the Alexandria database"}, "ground_state": {"method": "r²SCAN", "program": "dft", "energy_above_hull_meV_per_atom": 2, "magnetic_order": "none"}, "notes_on_the_results": {"notes": ["The plasma frequency is 4.33 eV in the ab plane and 3.55 along c, with a root mean square of 4.09. On their own k-mesh, these sums have 0.25 states per eV and atom at the Fermi level.", "The resistivity times λ is 18.0 × 10⁻¹⁶ Ω m² in the ab plane and 27.5 along c, with a harmonic mean of 20.3."]}, "run_times": {"this_property": ["r²SCAN single point with band energies (12 atoms, 196 k-points, bands at 50 k-points): 22 s on 4 vCPUs (AMD EPYC).", "r²SCAN single point with band energies, 9 runs (12 atoms, 196 k-points): from 12 s (bands at 243 k-points) to 33 s (bands at 799 k-points) on 16 vCPUs (AMD EPYC), summing to 3.6 min.", "BoltzTraP2, band interpolation and Boltzmann transport, 5 runs (12 atoms, 8 bands): from 8 s (50 irreducible k-points) to 29 s (1,598 irreducible k-points) on 4 vCPUs (AMD EPYC), summing to 73 s.", "Together these used 64 vCPU-minutes."]}}